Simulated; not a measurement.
{"property": "migration barrier of a dopant or an impurity", "host": "SnO2", "host_structure": "rutile", "guest": "W", "defect": "interstitial W", "charge": 6, "unpaired_electrons": 0, "choice_of_charge": "A rough first look in r²SCAN tried the charges +6, +5, +4, +3 and +2, and set aside +2, for which it had no lowest form that held its carriers. This one was taken as the lowest of the rest over part of the gap. It needn't be the stable one at a given Fermi level.", "definition": "The highest point of the lowest path that was found on which the guest can travel without end in at least one direction, counted from the defect's lowest form (a form is a relaxed local minimum), at a fixed charge and spin. As for diffusion in equilibrium, the path needn't pass through that form, though a guest that starts there has to get out of it first. The guest may take a host atom's site while that atom stays beside it (within 3.3 Å for the lowest form, unless the path has a lower one, and about 4.7 Å on the way, or 0.3 Å more in the larger cell). It leaves out the energy to form the defect, and any trapping at others.", "method": "Plane-wave PAW DFT in our DFT code, on the host's r²SCAN lattice, with the supercell fixed and all atoms free. Forms were relaxed from many starts and joined by climbing-image elastic bands, in r²SCAN at 420 eV, in 72 sites with one mean-value k-point. The search then went on from its low forms and hops in 270 sites with one mean-value k-point. In all it took 94 relaxations and 68 bands in r²SCAN. r²SCAN's barrier is from single points on the deciding structures, at 520 eV with 2×2×2 k-points. HSE06's adds to each of those the change from r²SCAN to HSE06 in the 72-site cell, where both relaxed the forms and the bands. HSE06 had no search of its own. The barrier has no spin polarisation. Single points at 420 eV, with the searches' k-points, then tested the lowest form and the highest saddle against r²SCAN's triplet and, if that lay under 2.5 eV above, against a start with opposite spins. Warnings about magnetism can come from those. A charged cell has a uniform background, and no correction, which would nearly cancel in a barrier. There is no zero-point, thermal, spin–orbit or added dispersion term.", "known_errors": "Against measured barriers of interstitials, r²SCAN missed 13 in covalent semiconductors, mostly silicon, by 0.11 eV on average (at worst 0.75 too low); 5 of H, Li and He in TiO₂, SnO₂ and In₂O₃ by 0.42 eV on average (at worst 1.15 too low); and 10 loosely measured ones, most in nitrides, by 0.43 eV on average (at worst 1.15 too low). HSE06 did about as well. None was of a halogen or in HfO₂, ZrO₂ or Al₂O₃, and a measured barrier can include trapping or be along a harder direction. The search can miss a lower form or path. A second one, with other random starts and twice the effort, moved 3 of 97 barriers by over 0.1 eV. VASP, on the same structures, came within 0.02 eV of 18 r²SCAN barriers of closed-shell defects in hosts with a gap, on average, and 0.11 at worst.", "doubts": ["Some of these results are doubtful; see the notes after them."], "migration_barrier_eV": {"r2SCAN": 1.44, "HSE06": null}, "r2SCAN_barrier_is_for_travel": "within the (0 0 1) plane", "why_null": {"HSE06": "The lowest form slid away in the smaller cell, where HSE06's change is taken."}, "directions": {"about": "These are r²SCAN's as relaxed, and those by extent count from form A. Directions and planes are in the conventional cell, and stand for their equivalents, which together may span more dimensions than one path does. All but the lowest had a lighter search, and so are upper bounds.", "r2SCAN_barriers_by_extent_of_travel_eV": {"within the (0 0 1) plane": 1.44, "in all three dimensions": 2.14}, "if_it_never_rests_on_a_host_site": {"r2SCAN_barrier_eV": 1.69, "from_a_form_whose_r2SCAN_energy_is_eV": 0.45, "which_is": "W between the sites. Nearest to the guest are 4 O at 1.79 to 1.96 Å and 2 O at 2.22 Å."}}, "path": {"about": "Structures and energies here are r²SCAN's as relaxed, before the final single points, and energies count from form A. A letter stands for all of a form's copies by symmetry, and a hop may be taken either way. Up to five of the lowest forms are listed, with those on the path. Other atoms than those named may lie well off their sites.", "forms": {"A": {"r2SCAN_energy_eV": 0.0, "is": "W on a site of Sn, with a displaced Sn atom 3.7 Å from it. Nearest to the guest are 6 O at 1.88 to 2.01 Å."}, "B": {"r2SCAN_energy_eV": 0.4, "is": "W on a site of Sn, with a displaced Sn atom 3.1 Å from it. Nearest to the guest are 4 O at 1.80 to 1.89 Å and 2 O at 2.17 to 2.20 Å."}, "C": {"r2SCAN_energy_eV": 0.45, "is": "W between the sites. Nearest to the guest are 4 O at 1.79 to 1.96 Å and 2 O at 2.22 Å."}, "D": {"r2SCAN_energy_eV": 0.64, "is": "W 0.4 Å from a site of Sn, with a displaced Sn atom 2.9 Å from it. Nearest to the guest are 3 O at 1.78 to 1.81 Å and 2 O at 2.07 Å."}}, "hops": [{"hop": 1, "between": ["B", "A"], "largest_moves": "Sn by 1.7 Å and Sn by 1.7 Å", "r2SCAN_energies_along_it_eV": [0.4, 0.66, 1.16, 0.46, 0.22, 0.13, 0.08, 0.0]}, {"hop": 2, "between": ["D", "B"], "largest_moves": "Sn by 1.6 Å", "r2SCAN_energies_along_it_eV": [0.64, 0.85, 1.25, 0.74, 0.39]}, {"hop": 3, "between": ["C", "D"], "largest_moves": "W by 1.5 Å", "r2SCAN_energies_along_it_eV": [0.45, 0.73, 1.26, 1.4, 1.12, 0.76, 0.64]}, {"hop": 4, "between": ["C", "C"], "largest_moves": "Sn by 1.6 Å, Sn by 1.6 Å and W by 0.9 Å", "r2SCAN_energies_along_it_eV": [0.45, 0.62, 0.96, 1.44, 0.96, 0.62, 0.45], "is_the_highest": true}], "a_sequence_of_hops_that_repeats": [1, 1, 2, 3, 4, 3, 2], "at_the_highest_saddle": "Nearest to the guest are 6 O at 1.89 to 1.95 Å."}, "r2SCAN_as_relaxed_by_sites_in_the_supercell_eV": {"72": 1.76, "270": 1.44}, "structures": {"about": "The cells are the host's r²SCAN ones. The atoms are those within 4.5 Å of the guest, in Å from it, as r²SCAN relaxed them. The saddle needn't lie beside the lowest form.", "space_group": "P4_2/mnm (136)", "conventional_cell_ang": [[4.76, 0.0, 0.0], [0.0, 4.76, 0.0], [0.0, 0.0, 3.2]], "supercell_ang": [[14.28, 0.0, 0.0], [0.0, 14.28, 0.0], [0.0, 0.0, 16.002]], "lowest_form": ["W 0.00 0.00 0.00", "O 0.90 -0.87 1.40", "O -0.90 0.87 1.40", "O -1.32 -1.42 -0.09", "O 1.32 1.42 -0.09", "O 1.02 -0.89 -1.48", "O -1.02 0.89 -1.48", "Sn 0.00 0.00 3.27", "O -1.42 3.36 0.08", "O 1.42 -3.36 0.08", "O -3.32 1.54 -0.01", "O 3.32 -1.54 -0.01", "Sn 1.86 -0.08 -3.17", "Sn -1.86 0.08 -3.17", "Sn -2.37 -2.39 1.63", "Sn 2.37 2.39 1.63", "O -1.41 -1.43 3.16", "O 1.41 1.43 3.16", "Sn -2.43 2.44 1.63", "Sn 2.43 -2.44 1.63", "O 1.31 1.76 -3.16", "O -1.31 -1.76 -3.16", "Sn -2.39 2.63 -1.50", "Sn 2.39 -2.63 -1.50", "Sn 2.40 2.59 -1.58", "Sn -2.40 -2.59 -1.58", "O 3.57 0.79 -1.73", "O -3.57 -0.79 -1.73", "O -3.75 -0.87 1.57", "O 3.75 0.88 1.57", "O -0.93 -3.83 1.59", "O 0.93 3.83 1.59", "O -0.91 -3.93 -1.56", "O 0.91 3.93 -1.56"], "highest_saddle": ["W 0.00 0.00 0.00", "O -1.55 1.08 0.00", "O 1.55 -1.08 0.00", "O 0.76 1.16 1.36", "O -0.76 -1.16 1.36", "O -0.76 -1.16 -1.36", "O 0.76 1.16 -1.36", "Sn -2.62 0.00 1.69", "Sn -2.62 0.00 -1.69", "Sn 2.62 0.00 1.68", "Sn 2.62 0.00 -1.69", "Sn -0.30 3.26 0.00", "Sn 0.30 -3.26 0.00", "O -3.30 -0.90 0.00", "O 3.30 0.90 0.00", "O -1.48 0.88 3.16", "O 1.48 -0.88 3.16", "O -1.48 0.88 -3.16", "O 1.48 -0.88 -3.16", "O -1.06 3.26 1.76", "O -1.06 3.26 -1.76", "O 1.06 -3.26 1.76", "O 1.06 -3.26 -1.76", "Sn -0.02 2.32 3.26", "Sn 0.02 -2.32 3.26", "Sn -0.02 2.32 -3.26", "Sn 0.02 -2.32 -3.26", "O 1.55 3.82 0.00", "O -1.55 -3.82 0.00", "O -3.90 1.51 1.60", "O -3.90 1.51 -1.60", "O 3.90 -1.51 1.60", "O 3.90 -1.51 -1.60"]}, "notes_on_the_results": {"doubts": ["r²SCAN's barrier changed by -0.32 eV from the smaller supercell to the larger, so it may not be converged in the cell's size.", "In r²SCAN another form that isn't compact lies up to 0.2 eV below the one that the barrier counts from. It isn't the zero here, so the barrier may be too low by that much, or the defect may break up before it travels.", "The lowest form's or the saddle's largest moves, in the smaller cell and then in HSE06, add up to over 0.8 Å, so HSE06's value is less sure."]}, "warnings_in_any_run_including_those_set_aside": {"cutoff_below_recommended": "The cutoff of 420 eV is below the recommended 500 eV.", "changed_orbitals": "An atom's p, d or f electrons moved to other orbitals or atoms between two SCF runs.", "lost_moment": "An atom or the cell lost its initial magnetic moment.", "neb_end_point": "The first end point has a residual force of 1.31 eV/Å, so the barrier from this end point is underestimated.", "barrier_in_doubt": "The path is highest at an end point, so it has no barrier, to the accuracy of force_tolerance."}, "run_times": ["a first look at one charge, with several r²SCAN relaxations side by side, in our DFT code (73 atoms): 262 s on 16 vCPUs (AMD EPYC).", "a stretch of the search, which is many r²SCAN relaxations and elastic bands, in our DFT code, 5 runs (73 to 271 atoms): 3,194 to 6,321 s each on 16 vCPUs (AMD EPYC).", "r²SCAN single point, in our DFT code, 2 runs (73 atoms): 14 to 16 s each on 16 vCPUs (AMD EPYC).", "r²SCAN single point, at the higher cutoff and on the finer mesh, in our DFT code, 4 runs (271 atoms): 314 to 373 s each on 16 vCPUs (AMD EPYC).", "relaxations in r²SCAN and then in HSE06, in our DFT code (73 atoms): 70 s on 16 vCPUs (AMD EPYC).", "elastic bands in r²SCAN and then in HSE06, with their ends' relaxations, in our DFT code, 3 runs (73 atoms): 229 to 389 s each on 16 vCPUs (AMD EPYC).", "HSE06 single point, in our DFT code (73 atoms): 40 s on 16 vCPUs (AMD EPYC).", "r²SCAN single points that test a closed shell against spin-polarised states, in our DFT code, 2 runs (73 to 271 atoms): 42 to 873 s each on 16 vCPUs (AMD EPYC).", "r²SCAN and HSE06 single points that test a closed shell against spin-polarised states, in our DFT code (73 atoms): 204 s on 16 vCPUs (AMD EPYC)."]}